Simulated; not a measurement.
{"formula": "Zn2MoO4(TeO3)", "space_group": "P2_1", "property": "the gap and the moments in a hybrid functional", "method": {"name": "a hybrid functional, starting from the crystal as relaxed in r²SCAN", "program": "dft", "settings": {"hybrid": "B3LYP"}, "run_in": "B3LYP", "as_run": ["The DFT code calculated the crystal as relaxed in r²SCAN, with no atom moved, in B3LYP, which has 20% exact exchange at every range, with parameters fitted to molecules."], "in_general": "Bands and any moments are made self-consistent in the hybrid from the ground state's magnetic order, with atoms held and without spin–orbit coupling. The less a crystal screens, the more exact exchange it needs. In our tests against 125 nonmagnetic solids' measured gaps, HSE06 was mostly nearer where PBE0 gave under 5 eV, which averaged 0.5 too wide. PBE0 was nearer above. Beyond 6.5 eV both fell short. The DFT code gives the levels and the moments, and our own scripts find the band edges among them."}, "notes": ["The DFT code calculated the crystal as relaxed in r²SCAN, with no atom moved, in B3LYP, which has 20% exact exchange at every range, with parameters fitted to molecules."], "structure": {"cell": {"a": 5.163, "b": 8.43, "c": 7.267, "beta": 99.53}, "sites": [["Zn", "2a", 0.0233, 0, 0.2616], ["Zn", "2a", 0.4476, 0.176, 0.9859], ["Mo", "2a", 0.4227, 0.67, 0.4832], ["Te", "2a", 0.0141, 0.8886, 0.8574], ["O", "2a", 0.1882, 0.346, 0.954], ["O", "2a", 0.2057, 0.6972, 0.8689], ["O", "2a", 0.2212, 0.5204, 0.5522], ["O", "2a", 0.2454, 0.8484, 0.4473], ["O", "2a", 0.2522, 0.9891, 0.0487], ["O", "2a", 0.2872, 0.1935, 0.3453], ["O", "2a", 0.4966, 0.1096, 0.7337]], "relaxed_in": "r²SCAN", "starting_structure": "a measured one from the Crystallography Open Database"}, "values": {"band_gap_by_B3LYP_in_eV": 5.15}, "notes_on_the_results": {"notes": ["Band gap (B3LYP): 5.15 eV, direct, at Γ. r²SCAN's own gap is 3.82 eV, from a point near k = (0, 0.33, 0) to Γ, and its least direct gap is 3.84 eV. Here k is in the reciprocal axes of the conventional cell."]}, "run_times": {"this_calculation": ["B3LYP single point with band energies (22 atoms, 20 k-points, bands at 7 k-points): 65 s on 16 vCPUs (AMD EPYC)."]}}